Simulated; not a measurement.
{"formula": "NdCo12B6", "space_group": "R-3m", "property": "electric field gradients and quadrupole couplings", "method": {"name": "r²SCAN", "program": "our DFT code", "known_error": "In our tests on 74 crystals, none a known magnet or with a U, 83 quadrupole couplings lay typically 10% from the measured ones, but small ones can be far off, and in four salts with nearly degenerate d orbitals Fe's Mössbauer splittings were mostly 1.6 to 3 times too large."}, "notes": ["The gradients are for atoms at rest. Vzz is the tensor's principal value of largest size. A coupling is the size of eQVzz/h, for the isotope's tabulated quadrupole moment Q (Stone, IAEA, INDC(NDS)-0833, 2021). A site's number counts its element's sites in the structure's order.", "The gradients are those of the magnetic state, whose order, uneven filling of the orbitals or slight distortion can give a site a gradient or an asymmetry that the structure's symmetry forbids. Where it makes a site's atoms differ, the largest is given. An NQR line leaves out the hyperfine field of that order, which would split it.", "In our tests on five metals of lanthanides with 4f in the core, each relaxed in both codes, our DFT code's and VASP's gradients at atoms other than the lanthanide and Pt differed by up to a quarter, and small ones and their asymmetries by more.", "Any hyperfine field from the 4f moments of Nd is left out.", "The remaining notes are on the crystal's structure and ground state.", "Nd is calculated as trivalent, with its 4f electrons held in the core, so their moment and levels are left out. Its PAW file is pslibrary's, regenerated with an added f projector that was set by agreement with VASP.", "r²SCAN can give a metal moments that are too large, or that the real one lacks, and can choose the wrong order."], "caution": "Some of these results are doubtful; see the notes after them.", "values": {"sites": {"Nd": {"Vzz_1e21_V_per_m2": null}, "Co1": {"Vzz_1e21_V_per_m2": 2.25, "asymmetry": 0.86, "isotope": "59Co", "quadrupole_coupling_size_MHz": 22.8, "highest_NQR_line_MHz": 4.5}, "Co2": {"Vzz_1e21_V_per_m2": -3.32, "asymmetry": 0.48, "isotope": "59Co", "quadrupole_coupling_size_MHz": 33.7, "highest_NQR_line_MHz": 7.05}, "B": {"Vzz_1e21_V_per_m2": 0.69, "asymmetry": 0.63, "Vzz_axis": "at 85° to its shortest bond (to Co)", "isotope": "11B", "quadrupole_coupling_size_MHz": 0.676, "highest_NQR_line_MHz": 0.359}}}, "structure": {"cell": {"a": 9.386, "c": 7.391}, "sites": [["Nd", "3a", 0, 0, 0], ["Co", "18g", 0.3666, 0, 0.5], ["Co", "18h", 0.0914, 0.9086, 0.3694], ["B", "18h", 0.1479, 0.8521, 0.6227]], "relaxed_in": "r²SCAN", "starting_structure": "a calculated one from the Materials Project"}, "ground_state": {"method": "r²SCAN", "program": "our DFT code", "energy_above_hull_meV_per_atom": 0, "magnetic_order_without_4f_moments": "ferromagnetic"}, "notes_on_the_results": {"notes": ["In 10²¹ V/m², Vzz comes out as +0.33 (asymmetry 0.00) at Nd. That isn't given as a value, since the 4f electrons are frozen as a round shell, which leaves out their own gradient.", "By Löwdin's projections, B's p orbital along the axis of Vzz holds 0.91 electrons, and the two across it 0.96 each on average. These counts move charge from anions to cations, so they compare only between sites with like neighbours, and to about 0.03 electron. In our tests an imbalance of under 0.2 electron followed the gradient poorly.", "At Co1 and Co2, a coarser mesh of k-points may change the gradient by up to a quarter, or by 0.04 × 10²¹ V/m² where it is small.", "Where the asymmetry is near 1, Vzz's sign and axis say little."]}, "run_times": {"this_property": ["Our DFT code, r²SCAN single point with electric field gradients, 2 runs (19 atoms, spin-polarised): 54 s (540 k-points) and 1.7 min (11×11×11 k-mesh) on 16 vCPUs (AMD EPYC).", "Our DFT code, r²SCAN single point (19 atoms, 1,024 k-points, spin-polarised): 94 s on 16 vCPUs (AMD EPYC).", "Together these used 66 vCPU-minutes."]}}